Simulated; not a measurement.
{"formula": "RaGdAgSe3", "space_group": "Cmcm", "property": "relaxed structure and formation energy", "method": {"name": "r²SCAN+rVV10", "program": "dft", "known_error": "On compounds with a large volume per atom in our tests, it missed measured formation enthalpies by 0.06 eV per atom and volumes by 1.7% on average."}, "notes": ["DFT took every step of the relaxation. No distortion of lower symmetry was looked for, except any that an order of spins or orbitals brings, so the crystal may be unstable against one.", "The values with spin–orbit coupling rest on a further run, with no atom moved and the spins started along c. All the others leave it out.", "The hull is built from a list of measured and predicted phases of these elements, in the same method. Most of those were relaxed by a learned potential and then loosely by DFT, which in a few left the potential's cell as it was.", "In our tests the cohesive energies of 22 transition metals missed by 0.4 eV per atom on average, and a compound carries its elements' errors in proportion.", "A label such as Se1 counts that element's sites, in the structure's order.", "Our list of phases has no other structure of this formula, so none was compared.", "Nearly all the compounds of Ra from which the hull is built are copies of like elements' compounds, so a missing competing phase is likelier than usual.", "Radium has no stable isotope, so this crystal is radioactive.", "Its gap is called direct or indirect in the zone of the magnetic cell, which is twice as large as the crystal's primitive cell and folds its bands.", "The gap in r²SCAN+rVV10 is typically 20 to 30% too narrow, by our tests.", "r²SCAN+rVV10 can choose the wrong magnetic order, or give one to a crystal that really has none."], "structure": {"cell": {"a": 4.312, "b": 14.391, "c": 10.788}, "sites": [["Ag", "4c", 0, 0.4673, 0.25], ["Ra", "4c", 0, 0.7487, 0.25], ["Gd", "4a", 0, 0, 0], ["Se", "4c", 0, 0.0741, 0.25], ["Se", "8f", 0, 0.3652, 0.049]], "relaxed_in": "r²SCAN+rVV10", "before_relaxation": {"source": "a guess, made by putting other elements into another crystal's structure, with its cell estimated from like compounds, by learned potentials and a fit to DFT's volumes", "space_group": "Cmcm", "cell": {"a": 4.352, "b": 14.492, "c": 10.905}, "sites": [["Ag", "4c", 0, 0.4722, 0.25], ["Ra", "4c", 0, 0.7509, 0.25], ["Gd", "4a", 0, 0, 0], ["Se", "4c", 0, 0.0807, 0.25], ["Se", "8f", 0, 0.3643, 0.0537]]}}, "values": {"formation_energy_eV_per_atom": -1.773, "energy_above_hull_meV_per_atom": 0, "cohesive_energy_eV_per_atom": 4.65, "band_gap_eV": 1.73, "gap_is_direct": false, "least_direct_gap_eV": 2.02, "density_g_per_cm3": 7.22, "volume_Å3_per_atom": 27.9, "magnetic_order": "antiferromagnetic", "kind_of_order_is_decided_in_this_method": true, "net_moment_μB_per_formula_unit": 0.0, "formation_energy_with_spin_orbit_eV_per_atom": -1.771, "band_gap_with_spin_orbit_eV": 1.63, "dimensions_of_bonding": 3, "is_polar": false, "nearest_neighbours_Å": {"Ag–Se": 2.62, "Gd–Se": 2.9, "Ra–Se": 3.31}, "neighbours": {"Ag": "4 Se (2 at 2.62 and 2 at 2.65 Å) and 4 Gd at 3.48 Å [AgSe₄ tetrahedron]", "Ra": "8 Se (2 at 3.31, 4 at 3.49 and 2 at 3.62 Å)", "Gd": "6 Se (2 at 2.90 and 4 at 2.95 Å) and 4 Ag at 3.48 Å [GdSe₆ octahedron, angles 86 to 94°]", "Se1": "2 Ag at 2.65 Å, 2 Gd at 2.90 Å and 2 Ra at 3.31 Å", "Se2": "1 Ag at 2.62 Å, 2 Gd at 2.95 Å and 3 Ra (2 at 3.49 and 1 at 3.62 Å)"}, "shortest_distances_of_other_pairs_Å": {"Ag–Ra": 3.81}, "lowest_mixture_of_other_formulas": [{"formula": "RaGd2Se4", "space_group": "Pnma", "share_of_atoms": 0.583, "formation_energy_eV_per_atom": -2.248, "structure_is_by_analogy": true}, {"formula": "RaAg2Se2", "space_group": "Pnma", "share_of_atoms": 0.417, "formation_energy_eV_per_atom": -1.012, "structure_is_by_analogy": true}], "energy_above_that_mixture_meV_per_atom": -39}, "notes_on_the_results": {"notes": ["The lowest orders that were compared lie within 1 meV per magnetic atom of each other, so in this method the crystal would order only below about 10 K, if at all, unless other pairs of spins couple more strongly.", "Through its 4 Se, Ag shares edges with 3 Ra and 4 Gd, and corners with 2 Ag (Ag–Se–Ag 109°) and 4 Ra. Through its 8 Se, Ra shares faces with 2 Ra, edges with 3 Ag, 4 Ra and 6 Gd, and corners with 4 Ag and 4 Gd. Through its 6 Se, Gd shares edges with 4 Ag, 6 Ra and 2 Gd, and corners with 4 Ra and 2 Gd (Gd–Se–Gd 137°).", "The formation energy is relative to fcc Ag, bcc Ra, ferromagnetic hcp Gd and trigonal Se.", "The relaxed crystal is itself among the listed phases, one built by analogy with a form of BaYAgSe₃."]}, "run_times": {"relaxation_and_ground_state": ["r²SCAN+rVV10 single point, 3 runs (12 atoms, 48 k-points, spin-polarised): from 2.6 min to 3.2 min (both of those: light settings) on 4 vCPUs (Intel Xeon), summing to 9.0 min.", "r²SCAN+rVV10 single point, 11 runs (spin-polarised): from 30 s (12 atoms, 48 k-points, light settings) to 2.8 min (24 atoms, 72 k-points) on 16 vCPUs (Intel Xeon), summing to 13 min.", "r²SCAN+rVV10 relaxation (12 atoms, 48 k-points, spin-polarised, 7 steps): 1.7 min on 16 vCPUs (AMD EPYC).", "r²SCAN+rVV10 single point with band energies, 3 runs (24 atoms, spin-polarised): from 2.2 min (12 k-points, bands at 14 k-points) to 6.6 min (72 k-points, bands at 68 k-points) on 16 vCPUs (Intel Xeon), summing to 13 min.", "r²SCAN+rVV10+SOC single point with band energies (24 atoms, 12 k-points, bands at 14 k-points): 22 min on 16 vCPUs (Intel Xeon).", "Together these used 14 vCPU-hours."]}}